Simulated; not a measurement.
{"formula": "BN", "crystal": "cubic BN", "space_group": "F-43m", "property": "how much a point defect lowers the lattice thermal conductivity", "of": {"defect": "La on B's site", "site": "4a (0, 0, 0)", "charge": 1, "unpaired_electrons": 1, "masses_amu": {"La": 138.9, "B": 10.8}, "1e20_per_cm3_as_percent_of_the_atoms": 0.059}, "method": {"programs": "VASP 6.6.1, with our own scripts for the relaxations and force constants", "steps": ["The defect's spin and starting structure were taken from a separate search of ours in VASP, among several structures. By that search's energies in r²SCAN, set against HSE06's band edges, this is its stable charge for Fermi levels from 0.58 to 1.23 eV above the valence-band top, in a gap of 5.79 eV.", "The aim was to relax it in r²SCAN in supercells of 64 and 216 sites, and in HSE06 and PBEsol in 64, in a uniform background charge, and to take its force constants from moving the nearby atoms by ±0.02 Å, for its scattering of phonons. The runs have a cutoff of 420 eV and one k-point, away from Γ, but for r²SCAN's relaxation in the small supercell, which has 4 symmetric ones."], "sites_in_the_supercells": {"small": 64, "large": 216}}, "no_result": "Its force constants in r²SCAN, in the small supercell, leave one distortion unstable, but relaxing along that gained under 1 meV. So either its well is too flat for these force constants to resolve, or the single k-point has softened it, and no harmonic scattering rates can be given.", "structure": {"host": {"cell_in_Å": {"r²SCAN": {"a": 3.613}, "HSE06": {"a": 3.597}, "PBEsol": {"a": 3.607}}, "sites_in_r²SCAN": [["B", "4a", 0.0, 0.0, 0.0], ["N", "4c", 0.25, 0.25, 0.25]], "starting_structure": "a measured one from the Crystallography Open Database"}}, "notes": ["VASP prints its BRMIX warning once in a charged cell's first, rough run, since that starts from neutral atoms' density. That one is harmless."], "run_times": ["r²SCAN relaxation in VASP, 2 runs (64 atoms): 598 to 1,155 s each on 32 vCPUs (AMD EPYC).", "r²SCAN relaxation in VASP, 2 runs (64 atoms): 80 to 98 s each on 16 vCPUs (AMD EPYC).", "r²SCAN force constants in VASP (64 atoms): 3,005 s on 16 vCPUs (Intel Xeon).", "the change in the force constants, and the supercell's stability: 2 s on 4 vCPUs (AMD EPYC)."]}